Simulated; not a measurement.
{"material": "amorphous Zn₄₂Ga₂₉Ge₂₉ oxide", "nominal_atomic_percent": {"Ga": 11.91, "Ge": 11.91, "O": 58.93, "Zn": 17.25}, "how_its_cells_were_made": "The learned potential PET-MAD-S 1.6 cooled 6 melts of about 101 atoms (starting temperature 3200 to 3900 K) at 71 to 86 K/ps, with its pressure corrected to DFT's, to 45% of their starting temperature, and then to 300 K in a few ps. VASP, in r²SCAN+rVV10 without spin, then relaxed each glass's atoms and volume at 0 K. Springs kept the hot anions from pairing. So fast a quench leaves more disorder than a real glass has, and the composition may really crystallise or unmix.", "cell": "Number 3 of 6. One cell's values scatter about the glass's.", "atoms_in_the_cell": {"Ga": 12, "Ge": 12, "O": 59, "Zn": 17}, "structure": {"method": "A learned potential's quench, last relaxed in r²SCAN+rVV10 by our DFT code.", "cubic_cell_side_angstrom": 10.744, "positions_angstrom": {"Ga": [[3.66, 5.4, 3.44], [0.27, 10.13, 9.66], [6.23, 6.51, 2.2], [10.12, 3.33, 3.21], [4.04, 6.6, 8.18], [0.94, 10.37, 4.84], [8.36, 1.33, 0.59], [9.17, 5.91, 1.74], [9.8, 7.03, 9.79], [7.25, 9.27, 7.78], [2.92, 7.79, 5.43], [9.57, 3.72, 6.4]], "Ge": [[5.88, 7.31, 5.46], [2.37, 0.87, 7.49], [8.9, 0.52, 5.95], [1.63, 6.26, 1.17], [2.98, 0.88, 0.2], [1.42, 9.44, 1.92], [9.23, 9.07, 1.46], [5.06, 2.79, 4.68], [4.18, 5.32, 0.09], [0.75, 7.84, 7.19], [4.53, 9.86, 8.99], [3.77, 3.28, 8.74]], "O": [[3.57, 1.41, 1.83], [2.81, 6.44, 10.62], [2.11, 10.19, 3.35], [2.51, 7.27, 7.22], [1.7, 0.95, 5.85], [2.83, 2.58, 7.34], [6.04, 2.8, 3.2], [3.75, 3.67, 10.53], [6.17, 3.79, 5.53], [3.56, 3.68, 4.26], [8.01, 7.72, 8.5], [4.52, 8.52, 5.13], [6.75, 8.87, 6.06], [10.54, 9.86, 2.3], [2.26, 4.94, 2.13], [6.13, 10.54, 8.62], [0.27, 6.61, 8.51], [7.47, 6.5, 5.27], [6.22, 7.82, 0.93], [5.57, 10.45, 2.95], [0.57, 4.33, 6.07], [2.42, 6.31, 4.48], [0.02, 6.09, 0.56], [10.55, 3.77, 8.81], [8.8, 7.63, 2.26], [4.54, 1.17, 5.08], [8.44, 5.93, 10.48], [8.95, 2.31, 2.1], [7.41, 0.86, 5.12], [9.91, 10.56, 4.77], [4.92, 8.17, 8.78], [5.31, 6.41, 3.88], [10.01, 8.7, 10.6], [10.37, 7.03, 6.04], [6.47, 1.15, 0.4], [5.26, 6.27, 6.79], [3.09, 4.91, 8.26], [8.34, 4.74, 7.4], [1.8, 7.76, 2.09], [9.61, 1.93, 6.79], [4.77, 5.4, 1.73], [7.55, 5.26, 2.39], [0.96, 2.56, 3.58], [1.62, 2.04, 0.48], [5.47, 3.18, 8.28], [0.28, 9.25, 8.08], [3.76, 1.48, 9.43], [8.59, 10.5, 7.51], [5.3, 5.78, 9.57], [1.17, 0.84, 8.76], [1.42, 8.82, 5.65], [8.02, 10.26, 1.3], [9.85, 0.75, 10.25], [4.22, 10.15, 10.73], [1.73, 10.13, 0.31], [8.05, 2.55, 9.73], [10.32, 5.16, 3.04], [8.88, 3.46, 4.64], [3.39, 10.2, 7.67]], "Zn": [[7.77, 1.98, 3.61], [1.84, 2.95, 5.32], [9.07, 1.4, 8.57], [5.94, 10.28, 4.9], [6.04, 9.74, 1.22], [8.63, 6.69, 6.81], [8.74, 4.32, 9.37], [6.31, 4.6, 7.26], [7.4, 4.81, 4.29], [3.81, 0.24, 3.5], [0.48, 2.4, 9.83], [1.15, 4.9, 7.98], [0.49, 5.87, 4.68], [6.2, 1.77, 9.36], [6.72, 7.09, 9.92], [2.17, 2.93, 2.11], [5.49, 1.63, 1.87]]}}, "density": {"method": "The volume that VASP's r²SCAN+rVV10 gave after the learned potential's quench.", "known_error": "It was 4% from the measured density (root mean square) in 45 oxide glasses and dense films.", "g_per_cm3": 5.04}, "thermal_conductivity": {"method": "Calculated by the harmonic theory of Allen and Feldman, in r²SCAN+rVV10 without spin, by our plane-wave PAW DFT code. That relaxed the cell's atoms again at its volume, to 0.003 eV/Å, and found its force constants by perturbation theory, at 500 eV and Γ. They were interpolated to 4×4×4 wavevectors, with the long-ranged forces of the Born charges. A mode's diffusivity sums its couplings to the others by the heat flux, and we gave that sum's delta function a Gaussian's standard deviation of 1 meV, which is four spacings of the lower half of the modes. The modes have Bose–Einstein statistics, and the structure is frozen at every temperature. Anharmonicity, the long free paths of sound waves, any electrons' heat and a film's interfaces are left out.", "known_error": "It usually reads low, and it failed its check on films. For about 55 bulk oxide glasses at room temperature, it gave a median 0.8 of the measured value, and 0.65 to 1.1 for eight in ten. About a quarter of those were measured as diffusivities, which we multiplied by our own heat capacities. For 19 oxide and nitride films the median was 0.8 too, but that range was 0.5 to 1.6, and it predicted the changes between one laboratory's films no better than assuming none. In–Zn and In–Ga–Zn oxides read 0.45 to 0.75, and no oxide of Hf or Zr could be checked. Other temperatures are nearly unchecked, and the cold values can be much lower still, as Si₃N₄'s was at 100 K.", "at_300_k_w_per_m_k": 0.758, "along_x_y_and_z_at_300_k_w_per_m_k": [0.779, 0.75, 0.746], "by_temperature_w_per_m_k": {"100 K": 0.453, "150 K": 0.582, "200 K": 0.664, "250 K": 0.72, "300 K": 0.758, "400 K": 0.806, "500 K": 0.833, "600 K": 0.849}}, "dielectric_response": {"method": "Perturbation theory in r²SCAN+rVV10 by our DFT code, on a shifted 2×2×2 mesh, with the ions' part from the harmonic modes at Γ. One soft mode can dominate that part in a cell.", "known_error": "These weren't themselves checked against measurements. In 356 oxide cells both constants were a median 2% above those of a method in VASP, whose static constant erred by about 25% against measured oxides. That one was 1.6 to 1.8 times too high for five of nine films with much La or Zr, and only 0.4 to 0.6 of the four highest measured constants, those of Nb₂O₅, SrTa₂O₆, LaLuO₃ and a bismuth borate.", "electronic_dielectric_constant": 3.55, "static_dielectric_constant": 11.4, "mean_born_charges_e": {"Ga": 2.98, "Ge": 3.4, "O": -1.91, "Zn": 2.13}}, "run_times": ["r²SCAN+rVV10 relaxation, perturbation theory with a field and Allen–Feldman sums in our DFT code (100 atoms): 559 s on 16 vCPUs (AMD EPYC)."]}